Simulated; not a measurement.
{"formula": "LaMnAs2", "space_group": "I4/mmm", "property": "orbital make-up of the electronic states", "method": {"name": "r²SCAN, with Löwdin's projections of the states", "program": "our DFT code", "known_error": "In our tests on 61 crystals, our DFT code and VASP agreed within 0.05 eV on a centre and 1 point on a share nine times in ten, but another choice of orbitals often changes a share by 10 to 60% of itself, and typically moves a centre by 0.1 eV, or by 0.3 for an early metal's d and 0.7 for a metal's p."}, "notes": ["Our DFT code projects the states on free atoms' orbitals, made orthogonal by Löwdin's method, and our own script averages over energy, so counts and shares are approximate.", "A shell's centre is the mean energy of the middle 80% of its filled states, over all its element's atoms, and its marks are the means around their 10% and 90% points. Its count includes its share of the bonds, so a formally empty shell has one too.", "Energies are from the Fermi level, and states are counted down to −12 eV, or −17 for La 5d, As 4s and As 4p. A shell may have gaps between its marks, so its centre is a mean and needn't be a level. Weight in a distant band can pull a mark far out, and the centre too.", "Densities of states are of both spins, and are converged to about 5%, except beside narrow peaks and in dips. Those at the Fermi level are averaged over about 0.1 eV, so beside a steep edge they take in its tail.", "The rest of the states lies in shells that aren't named, such as most elements' outer s, or in no orbital, as between the atoms. Most metals' empty p shells aren't projected on, so their neighbours' counts and shares take in part of that weight.", "The d shell of La is wide enough to take in part of the neighbours' states, so its weight in the filled states and at the Fermi level can be too high.", "The f shell of La is empty in the free atom, so its count is mixed in from other states, and its weight in the filled states and at the Fermi level depends much on the projection.", "The remaining notes are on the crystal's structure and ground state.", "A non-collinear magnetic order, of which none was calculated, may be lower.", "r²SCAN can give a metal moments that are too large, or that the real one lacks, and can choose the wrong order."], "caution": "The crystal's structure or ground state is in some doubt; see the notes after the results.", "values": {"filled_shells": {"La 5d": {"electrons_per_atom": 2.1, "centre_eV": null, "lower_mark_eV": null, "upper_mark_eV": -1.0}, "La 4f": {"electrons_per_atom": 0.2, "centre_eV": -2.25, "lower_mark_eV": -5.7, "upper_mark_eV": -0.4}, "Mn 3d": {"electrons_per_atom": 5.6, "centre_eV": -3.83, "lower_mark_eV": -5.1, "upper_mark_eV": -1.8}, "As 4s": {"electrons_per_atom": 1.6, "centre_eV": -11.38, "lower_mark_eV": -12.3, "upper_mark_eV": -7.6}, "As 4p": {"electrons_per_atom": 3.7, "centre_eV": -3.49, "lower_mark_eV": -5.5, "upper_mark_eV": -1.7}}, "states_at_the_fermi_level_per_eV_per_atom": 0.68, "mean_states_per_eV_per_atom_in_ranges_from_the_fermi_level": {"−1.5 to 0 eV": 0.2, "−0.3 to 0 eV": 0.38, "0 to 0.3 eV": 0.92, "0 to 1.5 eV": 0.95}, "shares_at_the_fermi_level_percent": {"Mn 3d": 50, "La 5d": 23, "As 4p": 11, "La 4f": 4, "As 4s": 1, "the rest": 11}, "states_at_the_fermi_level_per_eV_per_atom_of_its_element": {"La 5d": 0.63, "La 4f": 0.099, "Mn 3d": 1.37, "As 4s": 0.02, "As 4p": 0.15}}, "structure": {"cell": {"a": 4.123, "c": 20.979}, "sites": [["La", "4e", 0, 0, 0.1059], ["Mn", "4d", 0, 0.5, 0.25], ["As", "4c", 0, 0.5, 0], ["As", "4e", 0, 0, 0.3229]], "relaxed_in": "r²SCAN", "starting_structure": "a calculated one from the Alexandria database"}, "ground_state": {"method": "r²SCAN", "program": "our DFT code", "energy_above_hull_meV_per_atom": 86, "magnetic_order": "antiferromagnetic"}, "notes_on_the_results": {"notes": ["Part of La 5d lies far down, among the s bands, which pull its lower mark down to −10.1 eV, and can pull its centre too, which comes out at −3.62 eV, so neither is given as a value.", "Within 1.5 eV of the Fermi level the density of states, per eV and atom and averaged over about 0.1 eV, is highest (1.42) at +1.00 eV. Within 1.5 eV of the Fermi level it is lowest (0.10) at −0.65 eV.", "The remaining notes are on the crystal's structure and ground state.", "Against the structure on which the magnetic orders were first compared, the lowest one's relaxation strains the crystal by up to 2.1% and shifts atoms by up to 0.11 Å."]}, "run_times": {"this_property": ["Our DFT code, r²SCAN single point with density of states (16 atoms, 243 k-points, 1,024-point k-mesh for the density of states, spin-polarised): 1.7 min on 16 vCPUs (Intel Xeon)."]}}